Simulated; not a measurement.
{"formula": "Sn2SbCl7", "space_group": "C2/c", "property": "orbital make-up of the electronic states", "method": {"name": "r²SCAN+rVV10, with Löwdin's projections of the states", "program": "our DFT code", "known_error": "In our tests on 61 crystals, our DFT code and VASP agreed within 0.05 eV on a centre and 1 point on a share nine times in ten, but another choice of orbitals often changes a share by 10 to 60% of itself, and typically moves a centre by 0.1 eV, or by 0.3 for an early metal's d and 0.7 for a metal's p."}, "notes": ["Our DFT code projects the states on free atoms' orbitals, made orthogonal by Löwdin's method, and our own script averages over energy, so counts and shares are approximate.", "A shell's centre is the mean energy of the middle 80% of its filled states, over all its element's atoms, and its marks are the means around their 10% and 90% points. Its count includes its share of the bonds, so a formally empty shell has one too.", "Energies are from the valence-band top, and states are counted down to −17 eV. A shell may have gaps between its marks, so its centre is a mean and needn't be a level. Weight in a distant band can pull a mark far out, and the centre too.", "The shares of the highest filled and the lowest empty state are means over any states that are degenerate with them. Those within 0.3 eV can differ, since a flatter band nearby can outweigh that state.", "The rest of the states lies in shells that aren't named, such as most elements' outer s, or in no orbital, as between the atoms.", "These states are calculated without spin–orbit coupling, which would split Sb 5p and Sn 5p.", "The remaining notes are on the crystal's structure and ground state.", "The gap of a halide in r²SCAN+rVV10 is typically 25 to 35% too narrow, by our tests."], "caution": "The crystal's structure or ground state is in some doubt; see the notes after the results.", "values": {"filled_shells": {"Sn 5s": {"electrons_per_atom": 1.9, "centre_eV": -4.08, "lower_mark_eV": -7.9, "upper_mark_eV": -0.2}, "Sn 5p": {"electrons_per_atom": 1.4, "centre_eV": null, "lower_mark_eV": null, "upper_mark_eV": -0.3}, "Sb 5s": {"electrons_per_atom": 1.9, "centre_eV": -7.43, "lower_mark_eV": -12.6, "upper_mark_eV": -1.1}, "Sb 5p": {"electrons_per_atom": 2.0, "centre_eV": null, "lower_mark_eV": null, "upper_mark_eV": -1.8}, "Cl 3p": {"electrons_per_atom": 5.4, "centre_eV": -2.14, "lower_mark_eV": -4.4, "upper_mark_eV": -0.7}}, "shares_within_0.3_eV_of_the_valence_band_top_percent": {"Cl 3p": 61, "Sn 5s": 25, "Sn 5p": 12, "the rest": 1}, "shares_within_0.3_eV_of_the_conduction_band_bottom_percent": {"Sb 5p": 48, "Sn 5p": 23, "Cl 3p": 19, "Sb 5s": 1, "the rest": 10}, "shares_of_the_highest_filled_state_percent": {"Cl 3p": 58, "Sn 5s": 27, "Sn 5p": 14, "the rest": 1}, "shares_of_the_lowest_empty_state_percent": {"Sb 5p": 53, "Cl 3p": 19, "Sn 5p": 17, "the rest": 11}}, "structure": {"cell": {"a": 16.006, "b": 9.187, "c": 11.007, "beta": 134.24}, "sites": [["Sn", "8f", 0.1231, 0.2066, 0.2017], ["Sb", "4e", 0, 0.7454, 0.25], ["Cl", "4e", 0, 0.3406, 0.25], ["Cl", "8f", 0.0794, 0.1866, 0.6109], ["Cl", "8f", 0.1509, 0.0834, 0.9616], ["Cl", "8f", 0.1416, 0.4343, 0.1046]], "relaxed_in": "r²SCAN+rVV10", "starting_structure": "a calculated one from the Alexandria database"}, "ground_state": {"method": "r²SCAN+rVV10", "program": "our DFT code", "energy_above_hull_meV_per_atom": 64, "magnetic_order": "none"}, "notes_on_the_results": {"notes": ["Part of Sn 5p lies far down, among the s bands, which pull its lower mark down to −14.4 eV, and can pull its centre too, which comes out at −3.93 eV, so neither is given as a value.", "Part of Sb 5p lies far down, among the s bands, which pull its lower mark down to −14.9 eV, and can pull its centre too, which comes out at −4.89 eV, so neither is given as a value.", "The remaining notes are on the crystal's structure and ground state.", "The crystal's relaxation moved far from the starting structure."]}, "run_times": {"this_property": ["Our DFT code, r²SCAN+rVV10 single point with density of states (20 atoms, 4×4×4 k-mesh, 8×8×8 k-mesh for the density of states): 2.0 min on 16 vCPUs (Intel Xeon)."]}}